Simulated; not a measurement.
{"formula": "Ho2ZnS4", "space_group": "Pnma", "property": "surface energy and band edges", "of": {"face": "(1 1 0)", "termination": "2 S, with ZnS2 at 0.16 Å beneath it as cut"}, "method": {"name": "r²SCAN on a slab, with HSE06 for the band edges that are marked so", "program": "our DFT code", "known_error": "In our tests on ten faces, ionisation energies were on average 0.4 eV off in HSE06 and 0.8 in r²SCAN, and up to 1.1 and 1.7 too low (MgO), and seven faces' affinities 0.3 and 0.4 eV off on average, and up to 0.9 and 1.2; the surface energy is untested."}, "notes": ["The band edges are the crystal's own, and leave out the face's states in the gap.", "The cut breaks 8.2 Ho–S (2.70 to 2.76 Å) and 4.1 Zn–S (2.36 to 2.37 Å) bonds per nm², for the two new faces together.", "The band edges leave out the 4f levels of Ho, which may really lie in the gap and set the ionisation energy or the affinity.", "The slab is bare and stoichiometric. A learned potential (PET-OMat) chose its cut and starting positions, from which r²SCAN relaxed it, with its middle held. A reconstruction may have been missed.", "The remaining notes are on the crystal's structure and ground state.", "Ho is calculated as trivalent, with its 4f electrons held in the core, so their moment and levels are left out. Its PAW file is pslibrary's, regenerated with an added f projector that was set by agreement with VASP.", "The gap in r²SCAN is usually too narrow, but the 4f levels that are left out, above all Pr's and Tb's, can really lie inside a wide gap, and make the real one narrower still."], "caution": "Some of these results are doubtful; see the notes after them.", "values": {"surface_energy_J_per_m2": 0.8, "ionisation_energy_eV": 6.7, "electron_affinity_eV": 3.96, "ionisation_energy_hse06_eV": 7.08, "electron_affinity_hse06_eV": 3.75, "gap_at_face_eV": 2.37, "filled_surface_states_above_valence_top_eV": 0.38, "tensile_surface_stress_averaged_over_directions_N_per_m": 0.5, "outer_atoms_move_out_from_slab_middle_A": {"S": {"least": -0.36, "greatest": -0.04}}}, "structure": {"cell": {"a": 13.429, "b": 7.833, "c": 6.285}, "sites": [["Ho", "4a", 0, 0, 0], ["Ho", "4c", 0.2339, 0.25, 0.4948], ["Zn", "4c", 0.4082, 0.25, 0.9113], ["S", "4c", 0.0696, 0.25, 0.7427], ["S", "4c", 0.4098, 0.25, 0.2741], ["S", "8d", 0.1681, 0.5143, 0.2448]], "relaxed_in": "r²SCAN", "starting_structure": "a calculated one from the Materials Project", "slab": {"atoms": 84, "thickness_A": 20.3, "surface_cell": {"a": 6.28, "b": 15.55, "gamma": 90.0}}}, "ground_state": {"method": "r²SCAN", "program": "our DFT code", "energy_above_hull_meV_per_atom": 16, "magnetic_order_without_4f_moments": "none"}, "notes_on_the_results": {"notes": ["Relaxing forms new Zn–S bonds of 2.33 Å in place of severed ones.", "It moves Zn atoms by up to 1.5 Å, so the values are of a face that has rearranged, and may no longer end as it was cut.", "The remaining notes are on the crystal's structure and ground state.", "Learned potentials relaxed some other structures of this formula and put them higher, and DFT didn't calculate them, so one may still be lower."]}, "run_times": {"this_property": ["The learned potential PET-OMat, first guess at the structure, which DFT may not use (28 atoms): 7 s on 4 vCPUs (AMD EPYC).", "The learned potential PET-OMat, screening and relaxations of candidate slabs, 4 runs (at most 128 atoms): from 50 s (1 face) to 6.9 min (13 faces) on 16 vCPUs (AMD EPYC), summing to 11 min.", "Our DFT code, r²SCAN relaxation in a fixed cell, 6 runs (cell with vacuum): from 28 s (28 atoms, 9 k-points, 6 steps) to 1.9 min (56 atoms, 6 k-points, 5 steps) on 16 vCPUs, summing to 7.4 min.", "Our DFT code, r²SCAN single point, 5 runs (cell with vacuum): from 33 s (56 atoms, 6 k-points) to 1.8 min (84 atoms, 8 k-points) on 16 vCPUs (Intel Xeon), summing to 5.5 min.", "Our DFT code, r²SCAN single point, 7 runs: from 38 s (28 atoms, 24 k-points) to 81 s (56 atoms, 2 k-points, cell with vacuum) on 4 vCPUs (Intel Xeon), summing to 6.1 min.", "Our DFT code, r²SCAN single point with band energies, 3 runs (cell with vacuum): from 2.3 min (56 atoms, 12 k-points, bands at 16 k-points) to 4.4 min (84 atoms, 8 k-points, bands at 14 k-points) on 16 vCPUs (Intel Xeon), summing to 9.5 min.", "Our DFT code, r²SCAN single point with band energies (28 atoms, 18 k-points, bands at 1 k-point): 27 s on 4 vCPUs (Intel Xeon).", "Our DFT code, HSE06 single point (28 atoms, 18 k-points): 71 s on 32 vCPUs (AMD EPYC).", "Our DFT code, HSE06 single point, 3 runs (cell with vacuum): from 6.1 min (28 atoms, 4 k-points) to 3.2 h (56 atoms, 2 k-points) on 16 vCPUs (Intel Xeon), summing to 3.6 h.", "Together these used 68 vCPU-hours.", "These runs were for 3 cuts of its faces together."]}}